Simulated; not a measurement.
{"formula": "MoTe2", "space_group": "P6_3/mmc", "property": "barrier to an atom's migration", "of": {"atom": "Te", "mechanism": "interstitial", "path": "the easiest"}, "method": {"name": "r²SCAN+rVV10 in a supercell, on paths from nudged elastic bands in the learned potential PET-MAD", "program": "The DFT code, with UPET 0.3.1 and ASE 3.30 for the paths", "known_error": "For insulators' own interstitials we have compared only four barriers with measurements, and plain r²SCAN was 0.2 to 0.4 eV too low for F in three fluorites, and 0.06 for Ag in AgBr."}, "notes": ["The barrier is the least energy, above the lowest form of one isolated interstitial, at which the hops that were found join into an endless path. The energy to make the interstitial, its binding to other defects, and zero-point motion are left out.", "The supercell has 54 atoms and repeats every 10.6 Å, with the crystal's lattice held. The supercell is neutral, but its interstitial may pass charge to the crystal's bands, and a real one may be charged.", "The potential's own values and the hops' lengths come from structures that the learned potential PET-MAD relaxed and DFT didn't. The potential was trained on r²SCAN.", "Fixed settings of the search for hops, unless a run says otherwise: BFGS relaxes the defect's forms to 0.015 eV/Å or for 150 steps, whichever comes first. A band starts with 5 to 9 images between its ends, and has springs of 1 eV/Å² and the improved tangent. FIRE moves it to 0.3 eV/Å or for 25 steps, and then, with its top image climbing and looser limits for the others, to 0.04 eV/Å or for 80 steps. A band that passes a resting place is split there. A top image that hasn't settled is then moved on its own, by BFGS. A hop is given up if its ends relax to other places, if over 0.12 eV/Å is left on its top image, or if an atom jumps over 2.2 Å between images. In a larger cell BFGS relaxes each form and saddle to 0.01 eV/Å or for 110 steps, with a saddle kept from moving along its band. Any band still running 120 minutes into the search is stopped, and so is any relaxation at 180 minutes.", "Fixed settings of DFT's correction of a hop: it takes up to 10 quasi-Newton steps, which start from the potential's force constants and move no atom over 0.2 Å. They end once the next is predicted to change the energy by under 0.02 eV, or 0.06 after the last that is allowed, and that change is added. A saddle whose first forces reach 0.15 eV/Å (rms) is also tested by a step off it.", "The values leave out spin–orbit coupling.", "The remaining notes are on the crystal's structure and ground state.", "Without spin–orbit coupling, a narrow gap in r²SCAN+rVV10 of a compound of Sb, Te, Hg or Tl can be too wide as well as too narrow."], "caution": "Some of these results are doubtful; see the notes after them.", "structure": {"cell": {"a": 3.542, "c": 14.18}, "sites": [["Mo", "2c", "1/3", "2/3", 0.25], ["Te", "4f", "1/3", "2/3", 0.6234]], "relaxed_in": "r²SCAN+rVV10", "starting_structure": "a measured one from the Crystallography Open Database"}, "values": {"barrier_eV": 0.16, "path_crosses_the_crystal": "in the ab plane", "hops_calculated_in_DFT": [{"between": "form B and form B", "length_Å": 1.77, "direction": "along a", "saddle_above_the_lowest_form_eV": 0.16}], "energy_above_the_lowest_form_eV": {"form B": 0.0, "form A": 0.62}, "neighbours_of_the_moving_atom": {"at_the_limiting_saddle": "2 Te at 2.55 to 2.92 Å", "nearest_other_atom_there": "Te at 3.12 Å", "nearest_Te_there_had_they_not_moved": "1.68 to 2.53 Å"}, "by_the_learned_potential_alone": {"barrier_without_size_correction_eV": 0.15, "energies_along_the_limiting_hop_without_size_correction_eV": [0.09, 0.12, 0.14, 0.15, 0.13, 0.11, 0.09], "limiting_hop_bows_by_Å": 0.3}}, "ground_state": {"method": "r²SCAN+rVV10", "program": "dft", "energy_above_hull_meV_per_atom": 0, "magnetic_order": "none"}, "notes_on_the_results": {"notes": ["As the potential relaxes it in this supercell, without DFT, the interstitial can rest in several forms. Form A is at (0.00, 0.00, 0.00), with 6 Mo at 4.28 Å and 6 Te at 2.94 Å. Form B, which is 0.09 eV higher, is at (0.00, 0.50, 0.00), with 2 Mo at 4.05 Å, 2 Te at 2.70 Å and 4 more Te at 3.35 Å.", "The barrier isn't corrected for the strain between the defect and its periodic copies, which is often worth 0.1 eV. The potential's correction, from a cell of 324 atoms (18.4 Å), wasn't applied, since the potential is too far from r²SCAN+rVV10 here.", "The interstitial and the saddle were both started with a spin, and ended with none.", "On the potential's interstitial and saddle, r²SCAN+rVV10 found forces of 0.22 eV/Å (rms). Relaxing them in r²SCAN+rVV10 moved atoms by up to 0.28 Å. That took 2 steps for the interstitial and 4 steps for the saddle.", "No barrier is given for all three directions, since the search in the learned potential failed to reach the saddle of a hop that may decide the barrier, and a second search, in PET-OMat, gave no sound path either.", "For such a defect a potential can be much farther from DFT than for a simple ion in a salt. The saddle that limits the potential's easiest path in the larger cell lies there at 0.04 eV, against 0.15 eV in the supercell, so the cell's size may matter more than usual. To the potential this lattice is squeezed, with a mean pressure of 1.9 GPa, which can shift its own values.", "In the supercell the potential has 0.15 eV for the saddle that limits its own easiest path, and on the same structures, with no atom moved, a second potential, PET-OMat, has 0.33 eV.", "The search follows a limited number of forms and hops, and can miss a lower path. Of 12 candidate hops, 5 were followed to a saddle."]}, "run_times": {"this_property": ["The learned potential PET-MAD, relaxations and nudged elastic bands for an interstitial's hops (55 atoms, at least 5 paths, minima and saddles relaxed again with 325 atoms): 20 min on 16 vCPUs (AMD EPYC).", "The learned potential PET-MAD, finite-difference Hessian to precondition DFT's steps, 3 runs (55 atoms): 22 to 23 s each on 4 vCPUs (AMD EPYC), summing to 68 s.", "r²SCAN+rVV10 single point, 10 runs (55 atoms, 2×2×2 k-mesh, spin-polarised): 2.5 to 9.7 min each on 16 vCPUs, summing to 58 min.", "Together these used 21 vCPU-hours."]}}